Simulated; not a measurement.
{"formula": "PtV2S6", "space_group": "C2/m", "property": "relaxed structure and formation energy", "method": {"name": "r²SCAN+rVV10", "program": "dft", "known_error": "On layered crystals in our tests, it missed measured formation enthalpies by 0.08 eV per atom and volumes by 1.9% on average. Its competing phases and elements may have used any of our builds. Put on one zero, their energies agreed within 0.13 meV per atom in nine of ten, but about one magnetic run in fifty ended in another state."}, "notes": ["A learned potential took the relaxation's first steps, and DFT finished it. No distortion of lower symmetry was looked for, except any that an order of spins or orbitals brings, so the crystal may be unstable against one.", "The values with spin–orbit coupling rest on a further run, with no atom moved. All the others leave it out.", "The hull is built from a list of measured and predicted phases of these elements, in the same method. Most of those were relaxed by a learned potential and then loosely by DFT, which in a few left the potential's cell as it was.", "In our tests the cohesive energies of 22 transition metals missed by 0.4 eV per atom on average, and a compound carries its elements' errors in proportion.", "The states at the Fermi level are averaged over about 0.1 eV.", "A label such as S1 counts that element's sites, in the structure's order.", "The formation energy is relative to fcc Pt, bcc V and orthorhombic S₈.", "Our list of phases has no other structure of this formula, so none was compared."], "values": {"formation_energy_eV_per_atom": -0.771, "energy_above_hull_meV_per_atom": 86, "cohesive_energy_eV_per_atom": 4.6, "band_gap_eV": 0.0, "states_at_fermi_level_per_eV_per_atom": 0.18, "unenhanced_sommerfeld_coefficient_mJ_per_K2_per_mol_of_atoms": 0.41, "density_g_per_cm3": 5.14, "volume_Å3_per_atom": 17.57, "magnetic_order": "none", "formation_energy_with_spin_orbit_eV_per_atom": -0.768, "band_gap_with_spin_orbit_eV": 0.0, "states_at_fermi_level_with_spin_orbit_per_eV_per_atom": 0.18, "dimensions_of_bonding": 2, "is_polar": false, "nearest_neighbours_Å": {"Pt–S": 2.33, "V–S": 2.36}, "neighbours": {"Pt": "4 S at 2.33 Å, 2 Pt at 3.08 Å and 4 V at 3.12 Å [PtS₄ square, angles 82 to 98°]", "V": "7 S (2 at 2.36, 4 at 2.37 and 1 at 2.48 Å), 2 V at 3.08 Å and 2 Pt at 3.12 Å", "S1": "1 Pt at 2.33 Å and 2 V at 2.37 Å", "S2": "1 Pt at 2.33 Å, 2 V at 2.36 Å and 1 S at 2.81 Å", "S3": "3 V (2 at 2.37 and 1 at 2.48 Å) and 3 S (1 at 2.81 and 2 at 2.87 Å)"}, "lowest_mixture_of_other_formulas": [{"formula": "V5S8", "space_group": "C2/m", "share_of_atoms": 0.481, "formation_energy_eV_per_atom": -1.218, "structure_is_from": "the Materials Project"}, {"formula": "PtS2", "space_group": "P-3m1", "share_of_atoms": 0.333, "formation_energy_eV_per_atom": -0.444, "structure_is_from": "the Materials Project"}, {"formula": "VS4", "space_group": "C2/c", "share_of_atoms": 0.185, "formation_energy_eV_per_atom": -0.661, "structure_is_from": "the Materials Project"}], "energy_above_that_mixture_meV_per_atom": 86}, "structure": {"cell": {"a": 11.778, "b": 3.076, "c": 9.664, "beta": 115.46}, "sites": [["Pt", "2a", 0, 0, 0], ["V", "4i", 0.321, 0, 0.7063], ["S", "4i", 0.013, 0, 0.2473], ["S", "4i", 0.2179, 0, 0.1339], ["S", "4i", 0.3319, 0, 0.4554]], "relaxed_in": "r²SCAN+rVV10", "before_relaxation": {"source": "a calculated one from the Alexandria database", "space_group": "C2/m", "cell": {"a": 12.929, "b": 3.078, "c": 10.144, "beta": 119.66}, "sites": [["Pt", "2a", 0, 0, 0], ["V", "4i", 0.3245, 0, 0.7063], ["S", "4i", 0.0194, 0, 0.2427], ["S", "4i", 0.2091, 0, 0.1408], ["S", "4i", 0.3237, 0, 0.4599]]}}, "notes_on_the_results": {"notes": ["Through its 4 S, Pt shares edges with 4 V. Through its 7 S, V shares faces with 2 V, and edges with 2 Pt and 2 V.", "The strongest bonds, judged by their lengths, form layers, and the shortest contact between those is S–S at 3.36 Å.", "No lower state came from starting with parallel or opposed spins.", "It has no gap, as the valence and conduction bands overlap, by at least 0.35 eV.", "With spin–orbit coupling it has no gap, as the valence and conduction bands overlap by at least 0.33 eV. Without it there is none, as they overlap by at least 0.35 eV. The two overlaps come from different k-points, so a change in them needn't all be the coupling's."]}, "run_times": {"relaxation_and_ground_state": ["The learned potential PET-OMat, first guess at the structure, which DFT may not use (9 atoms): 13 s on 4 vCPUs (AMD EPYC).", "r²SCAN+rVV10 single point, 4 runs (9 atoms): from 10 s (225 k-points, light settings) to 14 s (54 k-points, spin-polarised) on 4 vCPUs (AMD EPYC), summing to 46 s.", "r²SCAN+rVV10 single point, 8 runs (light settings): from 5 s (9 atoms, 288 k-points) to 22 s (18 atoms, 120 k-points, spin-polarised) on 16 vCPUs (AMD EPYC), summing to 1.7 min.", "r²SCAN+rVV10 relaxation, 3 runs (9 atoms): from 11 s (288 k-points, 5 steps) to 18 s (625 k-points, 4 steps) on 16 vCPUs (AMD EPYC), summing to 45 s.", "r²SCAN+rVV10 single point with band energies, 3 runs (9 atoms, 300 k-points): from 8 s (bands at 59 k-points) to 19 s (bands at 1,386 k-points) on 16 vCPUs, summing to 41 s.", "r²SCAN+rVV10 single point with density of states (9 atoms, 135 k-points, 1,080-point k-mesh for the density of states): 10 s on 16 vCPUs (AMD EPYC).", "r²SCAN+rVV10+SOC single point with density of states (9 atoms, 135 k-points, 1,080-point k-mesh for the density of states): 28 s on 16 vCPUs (AMD EPYC).", "r²SCAN+rVV10+SOC single point with band energies (9 atoms, 135 k-points, bands at 10 k-points): 9 s on 16 vCPUs (AMD EPYC).", "Together these used 66 vCPU-minutes."]}}